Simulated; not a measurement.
{"formula": "CdZn4O5", "space_group": "I-4m2", "property": "point defect", "of": {"defect": "interstitial Cd"}, "method": {"name": "r²SCAN supercell at one k-point, searched from several starting structures in PBEsol, corrected for its size, and set against HSE06's band edges", "program": "VASP 6.6.1, with our DFT code for the band edges and the permittivity, and pydefect 0.10.1 for the correction"}, "notes": ["Charges from +2 to 0 were calculated, in a supercell of 90 atoms whose images lie 9.8 Å apart. There, at one mean-value k-point, away from Γ, VASP relaxed seven defect structures with PBEsol, and then, with r²SCAN, the best at each charge that the defect held. A relaxation stops, often at its first step in the second functional, once it is predicted to gain under 4 meV more in the first or 8 meV in the second, and that gain is counted. One that runs out of steps may have up to 50 meV left. The size correction (after Kumagai and Oba) uses a static permittivity of 10.1 to 10.4 by axis.", "The remaining notes are on the crystal's structure and ground state.", "The gap of an oxide of Zn, Cd, In or tetravalent Sn in r²SCAN is often half the real one."], "caution": "Some of these results are doubtful; see the notes after them.", "values": {"host_band_gap_eV": 1.89, "stable_charges": [2, 1, 0], "further_charges_may_be_stable": true, "transition_levels": [{"charges": "+2/+1", "above_valence_band_eV": 1.51, "below_conduction_band_eV": 0.37}, {"charges": "+1/0", "above_valence_band_eV": 1.87, "below_conduction_band_eV": 0.01}], "formation_energy_with_fermi_level_at_valence_band_top_eV": {"+2": -0.07, "+1": 1.44, "0": 3.31}, "formation_energy_with_fermi_level_in_mid_gap_eV": 1.81, "growth_for_these_energies": {"favours_the_defect": "most", "chemical_potentials_from_elements_at_0_K_eV": {"Cd": 0.0}, "in_equilibrium_with": ["the phases into which the crystal would decompose, in its place", "elemental Cd"]}, "opposite_growth": {"chemical_potentials_from_elements_at_0_K_eV": {"Cd": -1.41}, "in_equilibrium_with": ["the phases into which the crystal would decompose, in its place", "O₂ gas at 1000 K and 1 bar", "solid CdO from the Materials Project"], "adds_to_formation_energy_eV": 1.41}, "unpaired_electrons": {"+2": 0, "+1": 1, "0": 0}, "capture_of_a_carrier": {"charge_before": 1, "captures": "hole", "zero_phonon_line_eV": 1.51, "relaxation_energy_eV": 0.39, "mean_phonon_energy_meV": null, "huang_rhys_factor": null, "classical_barrier_to_nonradiative_capture_eV": null, "emission_peak_if_radiative_eV": 1.12, "emission_width_at_300_K_eV": 0.39}}, "structure": {"cell": {"a": 3.276, "c": 23.46}, "sites": [["Cd", "2a", 0, 0, 0], ["Zn", "4e", 0, 0, 0.2028], ["Zn", "4e", 0, 0, 0.3914], ["O", "2c", 0, 0.5, 0.25], ["O", "4f", 0, 0.5, 0.0615], ["O", "4f", 0, 0.5, 0.6557]], "relaxed_in": "r²SCAN", "starting_structure": "a calculated one, made by putting other elements into a structure from the Materials Project or the Crystallography Open Database and relaxing it with the learned potential PET-OMat"}, "ground_state": {"method": "r²SCAN", "program": "our DFT code", "energy_above_hull_meV_per_atom": 38, "magnetic_order": "none"}, "notes_on_the_results": {"notes": ["Aligned by the mean electrostatic potential, HSE06's valence-band top lies 0.86 eV below r²SCAN's, and its conduction-band bottom 0.31 eV above r²SCAN's, whose gap is 0.72 eV with the supercell's settings. Unless it is said below, a deep level stays put while those edges move, so its depth changes by that edge's shift.", "At a charge of +2, it has 4 O at 2.16 Å. At a charge of +1, with one unpaired electron and 68% of the atoms' spin on four O and two Cd, it has 2 O at 2.05 Å, and one Cd atom has moved 1.1 Å away from it. At a charge of 0, it has 4 O at 2.09 to 2.53 Å, and one Cd atom has moved 1.0 Å away from it.", "These energies put the crystal 38 meV per atom above its competing phases of other formulas, so it is taken as level with them, which narrows the chemical potentials' range or fixes them.", "At a charge of +1 the defect can capture a hole from the valence-band top, which frees 1.51 eV. The atoms then rearrange, by 33.3 amu^½ Å in mass-weighted distance, and give 0.39 eV to phonons, so the emission peaks at 1.12 eV. Of that relaxation, 0.20 eV is the correction for the cell's size, mostly for the ions' polarisation beyond it. The motion and its forces are only those within the cell. An atom moves by 1.5 Å or more, so that distance is too long if a like site lies nearer. By the forces that set off that motion, the phonons' mean energy is 54 meV, and so the Huang–Rhys factor is 7.2. That makes the band 0.34 eV wide at half its height in the cold, and 0.39 eV at 300 K. The two states' parabolas cross 0.80 eV up, which is the classical barrier to capture without light. Any error in HSE06's gap passes into these energies. One pair of parabolas doesn't describe so long a move, so the phonons' energy, the Huang–Rhys factor and the barrier can't be trusted. In our tests in GaN, this method's emission peaks were 0.15 to 0.9 eV too low.", "No run was made at a negative charge, since the search stops where PBEsol shows no level of the defect's own for more electrons, so such a state isn't ruled out.", "O₂ is taken as no richer than at 1000 K and 1 bar, and all else is at 0 K. With the Fermi level less than 0.04 eV above the valence-band top its energy is below zero, so it would form until it had pushed the Fermi level back.", "The level (+1/0) lies inside r²SCAN's own conduction band, and would leave the gap if it moved with that edge to HSE06's. Each charge's spin was chosen at a k-point that splits degenerate levels, and in PBEsol unless another came close there, so a higher one may be the true one. Only its likeliest places were calculated, so a lower one may have been missed. Only the nearest neighbours are listed, so longer bonds may be left out."], "on_the_method": {"known_error": "This sort of defect wasn't checked systematically, but donors' levels deeper than 0.1 eV were 0.4 eV from measured ones on average, and anion vacancies' 0.6 eV; formation energies were 0.5 eV off for Schottky and Frenkel pairs, nearly all in halides, and a like calculation of neutral oxygen vacancies was 0.8 eV off."}}, "run_times": {"this_property": ["Our DFT code, r²SCAN single point (10 atoms, 81 k-points): 4 s on 4 vCPUs (Intel Xeon 6975P-C).", "Our DFT code, HSE06 single point (10 atoms, 144 k-points): 15 min on 16 vCPUs (AMD EPYC).", "Our DFT code, r²SCAN single point with band energies (10 atoms, 243 k-points, bands at 4 k-points): 8 s on 4 vCPUs (AMD EPYC 9R45).", "Our DFT code, r²SCAN DFPT Γ-point phonons, permittivity and Born charges with their ground state (10 atoms, 288 k-points, 1,944-point k-mesh for the density and further k-points of its own for the field's response): 9.3 min on 4 vCPUs (Intel Xeon 6975P-C).", "pydefect, finite-size charge corrections, 9 runs: 2 to 3 s each on 4 vCPUs, summing to 25 s.", "Its runs, timed or not, include those on the perfect crystal, and any on an element, but not those behind its hull of competing phases."]}}